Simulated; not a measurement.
{"formula": "TlAlF4", "space_group": "I4/mcm", "property": "spin–orbit splittings at the band edges", "method": {"name": "r²SCAN with spin–orbit coupling", "program": "dft", "known_error": "In our tests on 11 semiconductors with no atom heavier than tellurium, r²SCAN's split-off energies were typically 5% under the measured ones (in Carrier and Wei, arXiv:cond-mat/0403409), while its gaps are usually too narrow, and its spin splittings have had only one test against measurement (Sakano et al., arXiv:1205.3005)."}, "notes": ["The bands, and so the gap, were made self-consistent with spin–orbit coupling, with no atom moved.", "The crystal has an inversion, which with time reversal keeps every level twofold, so no band's spins are split.", "Coordinates of k are in the reciprocal axes of the conventional cell.", "The remaining notes are on the crystal's structure and ground state.", "Without spin–orbit coupling, the gap in r²SCAN of a halide of Tl or Pb is typically about 10% too narrow.", "With spin–orbit coupling a gap in r²SCAN is usually too narrow, so it needn't be nearer the real one than the gap without."], "values": {"r²SCAN_gap_without_the_coupling_eV": 4.71, "r²SCAN_gap_with_the_coupling_eV": 4.45, "valence_top_at": "zone-boundary point k = (0.5, 0.5, 0)", "conduction_bottom_at": "zone-boundary point k = (0.5, 0.5, 0)", "valence_spin_splitting_meV": 0, "valence_spin_splitting_coefficient_α_eV_Å": 0, "conduction_spin_splitting_meV": 0, "conduction_spin_splitting_coefficient_α_eV_Å": 0}, "structure": {"cell": {"a": 5.094, "c": 12.707}, "sites": [["Tl", "4b", 0, 0.5, 0.25], ["Al", "4c", 0, 0, 0], ["F", "8f", 0, 0, 0.1394], ["F", "8h", 0.2052, 0.7052, 0]], "relaxed_in": "r²SCAN", "starting_structure": "a calculated one from the Materials Project"}, "ground_state": {"method": "r²SCAN", "program": "dft", "energy_above_hull_meV_per_atom": 0, "magnetic_order": "none"}, "notes_on_the_results": {"notes": ["Without the coupling, neither edge is a threefold level that lies clear of the other bands, so no split-off energy is given."]}, "run_times": {"this_property": ["r²SCAN+SOC single point with band energies (12 atoms, 75 k-points, with a search for the band edges over many further k-points): 8 s on 16 vCPUs (AMD EPYC)."]}}